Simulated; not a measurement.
{"formula": "NiIrZn2", "space_group": "P4/mmm", "property": "optical response and colour of a metal", "method": {"name": "r²SCAN", "program": "dft", "known_error": "In our tests on 21 metals, its reflectance near 633 nm missed the measured one by 4 percentage points in the median, but by 19 to 28 in copper, TiN and AuAl₂, and in an earlier test by 38 in VN."}, "notes": ["The spectrum is that of independent particles, without local fields or spin–orbit coupling. The free electrons' damping isn't calculated, but taken as 0.1 eV. The transitions between bands are smeared by 0.1 eV, and their lifetimes, which would smooth peaks and dips, are left out.", "A reflectance is a flat surface's at normal incidence, and the colour is that of its mirror reflection in daylight. They and ε are means over polarisations. The film is free-standing and has that mean ε, and the sunlight is AM1.5G. The sphere is far smaller than the wavelength, and a value for a range is a mean over photon energy.", "The lowest plasmon is taken as the first energy at which ε₁ rises through zero with an ε₂ under 2, or under 5 if that zero is sharp. The strongest peak of energy loss can lie far higher. Over 8 eV ε₁ often grazes zero, so the plasmon can be many eV wide, and another zero could have counted. Its energy hasn't been tested against measurement."], "caution": "The crystal's structure or ground state is in some doubt; see the notes after the results.", "values": {"unscreened_plasma_energy_of_free_electrons_eV": 5.55, "least_unscreened_plasma_energy_over_polarisations_eV": 5.06, "polarisation_of_plasmon_and_onset": "across c", "lowest_plasmon_eV": 14.22, "interband_onset_eV": null, "reflectance_percent": {"450 nm": 59, "550 nm": 58, "633 nm": 59, "650 nm": 59}, "permittivity_at_633_nm": {"ε1": -3.7, "ε2": 23}, "interband_ε2": {"0.5 eV": 27, "0.75 eV": 26, "1 eV": 24, "1.25 eV": 24, "1.5 eV": 26, "2 eV": 22, "3 eV": 9.2, "5 eV": 7.1}, "plasmonic_quality_−ε1/ε2_at_633_nm": 0.16, "colour_CIELAB": {"L*": 81, "a*": 1, "b*": 0, "C*": 1}, "sunlight_absorbed_by_an_opaque_piece_percent": 39, "daylight_through_a_10_nm_film_percent": 22, "width_of_hyperbolic_range_eV": 0.0, "absorption_of_a_small_sphere_in_water_um2_per_um3": {"400 to 700 nm": 18, "700 to 1350 nm": 5.4}, "mean_interband_ε2_from_800_to_2500_nm": 25}, "structure": {"cell": {"a": 4.075, "c": 3.056}, "sites": [["Ni", "1a", 0, 0, 0], ["Ir", "1c", 0.5, 0.5, 0], ["Zn", "2e", 0, 0.5, 0.5]], "relaxed_in": "r²SCAN", "starting_structure": "a calculated one from the Alexandria database"}, "ground_state": {"method": "r²SCAN", "program": "dft", "energy_above_hull_meV_per_atom": 0, "magnetic_order": "none"}, "notes_on_the_results": {"notes": ["The DFT code found the electrons' ground state again for the spectrum, with its own PAW datasets, at the structure that an earlier build had relaxed. The spectrum's ε₁ includes, at each photon energy, the part from the empty bands above those that are summed, and from the atoms' cores where their datasets allow that.", "The free electrons' plasma energy is 5.55 eV (5.8 across c and 5.1 along c). The plasmon is given for light polarised across c, where the crystal conducts best. That polarisation's ε₁ first rises through zero at 4.09 eV, but with an ε₂ of 5.1 that is too damped to count as a plasmon. The lowest zero that is sharp, or has little loss, is the plasmon at 14.22 eV.", "Up to 8 eV, the mean ε₂ of the transitions between bands has a local peak of 8.7 at 5.6 eV. For light polarised across c, the ε₂ of the transitions between bands is already over 1 at 0.3 eV, the lowest energy that is looked at, so no onset is given. A clear window, in which it stays under 1 just above the plasmon, is looked for only where the plasmon lies under 5 eV.", "Between 0.5 and 5 eV, a small sphere of it in water absorbs with its most prominent peak at 3.79 eV, where its cross-section for each volume is 54 μm² per μm³ and ε is −1.1 + 6.1i for the polarisation that absorbs most. The sphere's plasmon needs ε₁ near −3.5 and a small ε₂.", "From 4.86 eV to 5.98 eV, ε₁ is negative for one polarisation and positive for another, and that is the widest of several such stretches. But to count as hyperbolic it has to be larger in size than ε₂ in both, and no such range is 0.05 eV wide. Within that stretch it comes nearest at 5.64 eV, where ε is 2.5 + 9.5i across c and −1.2 + 7.2i along c.", "ε₁ only grazes zero at the plasmon of 14.22 eV, so a small change in ε₁ would remove that crossing. At energies just above the plasmon it stays under 0.02, and it turns negative again at 14.46 eV. Its widest positive stretch after that is from 19.50 eV to the spectrum's end, at 24.00 eV.", "The remaining notes are on the crystal's structure and ground state.", "Learned potentials relaxed some other structures of this formula and put them higher, and DFT didn't calculate them, so one may still be lower."]}, "run_times": {"this_property": ["r²SCAN single point with independent-particle optics (4 atoms, 1,134 k-points, 28 empty bands, k·p interpolation between 567 of the k-points): 54 s on 16 vCPUs (Intel Xeon)."]}}